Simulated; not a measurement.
{"formula": "Mn3Sn", "space_group": "P6_3/mmc", "property": "the elastic constants, and the bulk, shear and Young's moduli", "method": {"name": "small strains, starting from the crystal as relaxed in revPBE", "program": "our DFT code", "run_in": "revPBE", "as_run": ["Our DFT code strained the relaxed crystal, in revPBE."], "in_general": "The cell is strained slightly along each independent direction, its atoms are relaxed, and the elastic constants are read from the stresses, in the ground state's own method and magnetic order. The moduli are Hill's means for a dense polycrystal at 0 K. They say how a perfect crystal gives at first, and nothing of when it yields or breaks. Our DFT code, VASP or ABINIT gives the forces and stresses, and our own scripts fit the constants to them. Outside our DFT code they also relax the atoms, and they correct VASP's stress for its cutoff.", "caveats": ["Real crystals have a little extra Mn on the Sn sites. This is the ideal Mn₃Sn."]}, "notes": ["Our DFT code strained the relaxed crystal, in revPBE."], "caution": "Some of these results are doubtful; see the notes after them.", "values": {"bulk_modulus_in_GPa": null, "shear_modulus_in_GPa": null, "Young's_modulus_in_GPa": null}, "structure": {"cell": {"a": 5.598, "c": 4.484}, "sites": [["Mn", "6h", 0.8441, 0.6882, 0.25], ["Sn", "2c", "1/3", "2/3", 0.25]], "relaxed_in": "revPBE", "starting_structure": "a measured one from the Crystallography Open Database"}, "notes_on_the_results": {"notes": ["Stiffness: no reliable result. A strained cell lies 0.3 meV per atom lower than it would if its stress were linear in the strain, so the stresses give no reliable elastic constants. That can happen where a strain lets an open shell's orbitals or spins settle into another state, or where the crystal is near an instability.", "A linear fit to the stresses all the same gives, in GPa, C₁₁ = 166, C₁₂ = 56.9, C₁₃ = 31.0, C₃₃ = 120, C₄₄ = 50.2 (atoms relaxed under strains of about 2%, x along a and y in the plane of a and b, averaged over magnetic domains). Hill's mean of those gives a bulk modulus of 75.0 GPa and a shear modulus of 53.0 GPa. These numbers may be far off, and don't count as results."], "on_the_method": {"caveats": ["Its ground state is ferrimagnetic by opposed spins, unequal in size or number, on sites that are all alike in the starting structure."]}}, "run_times": {"this_calculation": ["Our DFT code, revPBE relaxation in a fixed cell for the elastic constants, 7 runs (8 atoms, 2,160 k-points, spin-polarised): from 70 s (3 steps) to 6.7 min (4 steps) on 16 vCPUs (Intel Xeon), summing to 29 min."]}}